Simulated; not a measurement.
{"formula": "AcAlMoO6", "space_group": "P312", "property": "relaxed structure and formation energy", "method": {"name": "r²SCAN", "program": "dft", "known_error": "On oxides and halides in our tests, it missed measured formation enthalpies by 0.07 eV per atom and volumes by 1% on average."}, "notes": ["A learned potential took the relaxation's first steps, and DFT finished it. No distortion of lower symmetry was looked for, except any that an order of spins or orbitals brings, so the crystal may be unstable against one.", "The values with spin–orbit coupling rest on a further run, with no atom moved. All the others leave it out.", "The hull is built from a list of measured and predicted phases of these elements, in the same method. Most of those were relaxed by a learned potential and then loosely by DFT, which in a few left the potential's cell as it was.", "In our tests the cohesive energies of 22 transition metals missed by 0.4 eV per atom on average, and a compound carries its elements' errors in proportion.", "The formation energy is relative to fcc Al, fcc Ac, bcc Mo and O₂ molecules.", "Our list of phases has no other structure of this formula, so none was compared.", "Actinium has no stable isotope, so this crystal is radioactive.", "The gap in r²SCAN is typically 20 to 30% too narrow, by our tests."], "structure": {"cell": {"a": 5.087, "c": 5.333}, "sites": [["Al", "1a", 0, 0, 0], ["Ac", "1d", "1/3", "2/3", 0.5], ["Mo", "1e", "2/3", "1/3", 0], ["O", "6l", 0.3315, 0.0544, 0.798]], "relaxed_in": "r²SCAN", "before_relaxation": {"source": "a calculated one from the Alexandria database", "space_group": "P312", "cell": {"a": 5.148, "c": 5.364}, "sites": [["Al", "1a", 0, 0, 0], ["Ac", "1d", "1/3", "2/3", 0.5], ["Mo", "1e", "2/3", "1/3", 0], ["O", "6l", 0.33, 0.0494, 0.7973]]}}, "values": {"formation_energy_eV_per_atom": -2.962, "energy_above_hull_meV_per_atom": 53, "cohesive_energy_eV_per_atom": 6.27, "band_gap_eV": 2.51, "gap_is_direct": true, "least_direct_gap_eV": 2.51, "density_g_per_cm3": 6.2, "volume_Å3_per_atom": 13.28, "magnetic_order": "none", "formation_energy_with_spin_orbit_eV_per_atom": -2.96, "band_gap_with_spin_orbit_eV": 2.45, "least_direct_gap_with_spin_orbit_eV": 2.45, "dimensions_of_bonding": 3, "is_polar": false, "nearest_neighbours_Å": {"Al–O": 1.9, "Mo–O": 1.91, "Ac–O": 2.54}, "neighbours": {"Al": "6 O at 1.90 Å [AlO₆ octahedron, angles 80 to 100°]", "Ac": "6 O at 2.54 Å [AcO₆ octahedron, angles 85 to 95°]", "Mo": "6 O at 1.91 Å [MoO₆ octahedron, angles 79 to 100°]", "O": "1 Al at 1.90 Å, 1 Mo at 1.91 Å (Al–O–Mo 101°) and 1 Ac at 2.54 Å"}, "shortest_distances_of_other_pairs_Å": {"Al–Mo": 2.94, "Al–Ac": 3.97, "Ac–Mo": 3.97}, "lowest_mixture_of_other_formulas": [{"formula": "Ac2Mo3O12", "space_group": "C2/c", "share_of_atoms": 0.63, "formation_energy_eV_per_atom": -2.756, "structure_is_by_analogy": true}, {"formula": "Al2O3", "space_group": "R-3c", "share_of_atoms": 0.185, "formation_energy_eV_per_atom": -3.308, "structure_is_from": "the Materials Project"}, {"formula": "AcAlO3", "space_group": "Pm-3m", "share_of_atoms": 0.185, "formation_energy_eV_per_atom": -3.597, "structure_is_from": "the Materials Project"}], "energy_above_that_mixture_meV_per_atom": 53}, "notes_on_the_results": {"notes": ["Through its 6 O, Al shares edges with 3 Mo, and corners with 6 Ac. Through its 6 O, Ac shares corners with 6 Al and 6 Mo. Through its 6 O, Mo shares edges with 3 Al, and corners with 6 Ac.", "No moments survive from a start with parallel spins.", "The band gap is direct, at Γ."]}, "run_times": {"relaxation_and_ground_state": ["The learned potential PET-MAD, first guess at the structure, which DFT may not use (9 atoms): 15 s on 4 vCPUs (AMD EPYC).", "r²SCAN single point, 3 runs (9 atoms): from 3 s (4×4×4 k-mesh) to 11 s (96 k-points, spin-polarised) on 4 vCPUs (AMD EPYC), summing to 22 s.", "r²SCAN relaxation (9 atoms, 96 k-points, 6 steps): 20 s on 4 vCPUs (AMD EPYC).", "r²SCAN single point with band energies, 2 runs (9 atoms, 81 k-points): 4 s (bands at 3 k-points) and 8 s (bands at 65 k-points) on 4 vCPUs (AMD EPYC).", "r²SCAN+SOC single point with band energies (9 atoms, 4×4×4 k-mesh, bands at 8 k-points): 36 s on 4 vCPUs (Intel Xeon).", "Together these used 7.0 vCPU-minutes."]}}